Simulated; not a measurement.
{"material": "amorphous B₀.₉Mg₀.₁O₀.₈₈N₀.₃₈ on Ge", "family": "amorphous insulators on silicon, germanium and other cubic channels", "design": {"channel": "Ge", "host": "B", "guest": "Mg", "share": 0.1, "nitrogen": 0.3}, "what": "one cell of amorphous B₀.₉Mg₀.₁O₀.₈₈N₀.₃₈", "formula": "Mg6B55N23O54", "method": "Quenched from the melt with the learned potential PET-MAD, which also gave the vibrations, and relaxed with its cell in r²SCAN (our DFT code). The gap with vibrations is from one snapshot, so its difference from the gap at rest is noisy. A gap is at Γ. It passes over one filled level for every 20 anions, and up to as many empty ones that are spread over fewer than ten atoms. The optical permittivity is from r²SCAN in VASP.", "check_against_measurements": {"summary": "This method failed its check, against internal photoemission from one group on 12 channels and photoemission from seven groups on silicon. Between channels, a change in the insulator's conduction edge over the channel's valence edge was 0.68 eV off (root mean square), where 0.5 was allowed and predicting no change gives 0.70. A change of insulator was 0.69 eV off for electrons, against 0.64, and 0.87 for holes, against 0.92. Without silica, both were about twice as far off as predicting no change. Against internal photoemission, the conduction edges of insulators other than silica lay 0.5 eV too low on silicon, on average, and 0.5 eV too high on germanium. Barriers for holes were 0.7 eV too high on average, and Al₂O₃'s and HfO₂'s on silicon 0.9 to 2.3 eV too high. Nine of the alloy channels weren't compared, SiGe among them. The channel's gap, which the barrier for electrons subtracts, is unchecked, as are the density, the permittivity and the bonds.", "properties": {}}, "caveats": ["By our own rule, a cell is partly crystallised if its cations' strongest Bragg peak is over half a perfect crystal's. Glassy ones have 0.15 to 0.4 of it, and some lie between.", "The hybrid's gaps of these glasses can miss those of real films by about 2 eV either way. Silica's is 9.9 eV against a measured 8.9 (Afanas'ev and Stesmans, 2000)."], "quench_ps": 14.4, "partly_crystallised": false, "density_g_cm3": 1.757, "optical_permittivity_zz": 2.304, "gap_ev": {"r2scan": 4.443, "hse06": 5.393, "dielectric_dependent_pbe0": 7.83, "dielectric_dependent_pbe0_with_vibrations": 7.864}, "cations": {"B": {"anions_around": 2.927, "median_bond_angstrom": 1.388}, "Mg": {"anions_around": 5.0, "median_bond_angstrom": 2.034}}, "largest_force_left_ev_angstrom": 0.048, "structure_from_learned_potential": {"lattice_angstrom": [[12.2, 0.0, 0.0], [0.0, 12.2, 0.0], [0.0, 0.0, 12.2]], "sites_fractional": [["O", 0.573, 0.8555, 0.5879], ["O", 0.1215, 0.4872, 0.1417], ["B", 0.3738, 0.1695, 0.3587], ["O", 0.0308, 0.6884, 0.47], ["O", 0.4724, 0.651, 0.0825], ["O", 0.3727, 0.1517, 0.8502], ["O", 0.1735, 0.5612, 0.8786], ["B", 0.1279, 0.2372, 0.7322], ["B", 0.3863, 0.6168, 0.0212], ["O", 0.2881, 0.3878, 0.1515], ["N", 0.8818, 0.0242, 0.28], ["B", 0.4384, 0.9819, 0.4103], ["B", 0.9782, 0.6229, 0.394], ["O", 0.9894, 0.1631, 0.1641], ["B", 0.1438, 0.8971, 0.2525], ["N", 0.3323, 0.5138, 0.0025], ["B", 0.9393, 0.6475, 0.7035], ["B", 0.2591, 0.1179, 0.8381], ["O", 0.5758, 0.3889, 0.3136], ["B", 0.2617, 0.3096, 0.8647], ["N", 0.8156, 0.8194, 0.2608], ["B", 0.8174, 0.285, 0.705], ["O", 0.2257, 0.8321, 0.2008], ["N", 0.8666, 0.6448, 0.3641], ["B", 0.5094, 0.9188, 0.9647], ["O", 0.2227, 0.0171, 0.8311], ["O", 0.0993, 0.2444, 0.4783], ["N", 0.1611, 0.3217, 0.6541], ["O", 0.1045, 0.4365, 0.5001], ["B", 0.6086, 0.5871, 0.809], ["B", 0.7953, 0.7356, 0.3477], ["N", 0.1901, 0.4157, 0.3198], ["O", 0.9472, 0.5127, 0.0685], ["B", 0.1705, 0.1861, 0.4164], ["O", 0.3735, 0.0571, 0.3571], ["O", 0.2324, 0.6942, 0.4388], ["B", 0.0776, 0.5648, 0.8198], ["B", 0.9361, 0.2648, 0.1132], ["B", 0.2637, 0.5822, 0.9327], ["B", 0.1412, 0.7289, 0.7214], ["N", 0.1951, 0.22, 0.8279], ["O", 0.6216, 0.7786, 0.0991], ["B", 0.8325, 0.7798, 0.1433], ["O", 0.4959, 0.0143, 0.5005], ["B", 0.6821, 0.8634, 0.0472], ["B", 0.6563, 0.0539, 0.9399], ["O", 0.9727, 0.8936, 0.963], ["B", 0.2875, 0.711, 0.5487], ["B", 0.9431, 0.1587, 0.7725], ["B", 0.6259, 0.4384, 0.3987], ["O", 0.4331, 0.8741, 0.3754], ["B", 0.8992, 0.8313, 0.7433], ["N", 0.9757, 0.9155, 0.7237], ["B", 0.7406, 0.7541, 0.8278], ["B", 0.46, 0.0897, 0.8758], ["B", 0.8723, 0.8611, 0.9534], ["O", 0.1811, 0.7977, 0.7944], ["B", 0.6339, 0.3952, 0.8715], ["N", 0.8491, 0.2291, 0.0286], ["O", 0.4835, 0.9925, 0.6915], ["O", 0.8843, 0.7405, 0.6729], ["Mg", 0.0911, 0.9258, 0.8628], ["Mg", 0.3075, 0.8413, 0.8851], ["O", 0.8427, 0.1771, 0.7217], ["O", 0.7379, 0.3841, 0.0917], ["O", 0.3863, 0.3967, 0.3484], ["N", 0.0488, 0.6526, 0.749], ["B", 0.7961, 0.5517, 0.3248], ["B", 0.0307, 0.4399, 0.0943], ["B", 0.1351, 0.6957, 0.5054], ["B", 0.7598, 0.3023, 0.0172], ["O", 0.4289, 0.8162, 0.7695], ["O", 0.1447, 0.0822, 0.3851], ["B", 0.939, 0.0936, 0.2202], ["B", 0.8536, 0.144, 0.9467], ["O", 0.1415, 0.8963, 0.3631], ["O", 0.0353, 0.1766, 0.7121], ["O", 0.5449, 0.3336, 0.8214], ["O", 0.0128, 0.4746, 0.8297], ["B", 0.5985, 0.2425, 0.8803], ["Mg", 0.4469, 0.4301, 0.724], ["B", 0.477, 0.3343, 0.3325], ["O", 0.5873, 0.6369, 0.5253], ["N", 0.8283, 0.8229, 0.8435], ["O", 0.8852, 0.5476, 0.7002], ["N", 0.7982, 0.8493, 0.053], ["B", 0.3053, 0.4057, 0.0414], ["B", 0.1208, 0.3342, 0.5439], ["B", 0.5214, 0.9514, 0.5932], ["B", 0.8848, 0.5706, 0.1406], ["O", 0.882, 0.321, 0.2052], ["N", 0.2753, 0.2331, 0.3799], ["O", 0.5941, 0.3966, 0.5024], ["Mg", 0.5163, 0.7178, 0.6738], ["B", 0.5183, 0.753, 0.067], ["O", 0.8866, 0.3577, 0.7568], ["O", 0.0919, 0.9426, 0.1657], ["B", 0.4543, 0.922, 0.7745], ["O", 0.3401, 0.4132, 0.6068], ["B", 0.1981, 0.4317, 0.2026], ["N", 0.7036, 0.5279, 0.3958], ["O", 0.6941, 0.7309, 0.3969], ["B", 0.1114, 0.9878, 0.4357], ["Mg", 0.2914, 0.8111, 0.3475], ["O", 0.3223, 0.6817, 0.9474], ["O", 0.2986, 0.3861, 0.7894], ["N", 0.571, 0.1308, 0.8969], ["N", 0.6872, 0.3046, 0.9236], ["O", 0.5159, 0.5687, 0.7506], ["B", 0.1078, 0.4616, 0.3896], ["N", 0.6554, 0.6941, 0.8088], ["B", 0.9253, 0.4608, 0.76], ["O", 0.4709, 0.2227, 0.3334], ["O", 0.287, 0.3206, 0.9735], ["B", 0.1739, 0.8854, 0.1021], ["B", 0.6638, 0.3588, 0.5736], ["N", 0.621, 0.9481, 0.9881], ["N", 0.0669, 0.967, 0.5351], ["N", 0.1851, 0.7124, 0.6102], ["B", 0.8467, 0.9245, 0.2727], ["Mg", 0.5279, 0.7754, 0.4618], ["O", 0.4584, 0.8297, 0.012], ["N", 0.8196, 0.51, 0.2203], ["O", 0.8802, 0.682, 0.1269], ["O", 0.6575, 0.5016, 0.8684], ["O", 0.0311, 0.5343, 0.3504], ["O", 0.0252, 0.3317, 0.0745], ["O", 0.7647, 0.0751, 0.9331], ["O", 0.2012, 0.882, 0.0018], ["N", 0.7267, 0.3187, 0.6441], ["B", 0.2651, 0.3764, 0.6754], ["O", 0.3928, 0.7236, 0.5547], ["B", 0.0214, 0.941, 0.6271], ["B", 0.2847, 0.3491, 0.356], ["B", 0.664, 0.6271, 0.4512], ["N", 0.444, 0.9729, 0.8848], ["B", 0.8091, 0.3983, 0.1765], ["O", 0.9445, 0.1288, 0.8808]]}, "structure_after_r2scan": {"lattice_angstrom": [[11.843, -0.054, 0.402], [-0.054, 12.369, 0.29], [0.402, 0.29, 12.45]], "sites_fractional": [["O", 0.582, 0.8529, 0.5794], ["O", 0.1283, 0.4797, 0.1497], ["B", 0.3921, 0.1691, 0.3556], ["O", 0.0363, 0.6927, 0.4639], ["O", 0.4602, 0.6388, 0.068], ["O", 0.3704, 0.1491, 0.8451], ["O", 0.1584, 0.548, 0.8836], ["B", 0.1255, 0.2348, 0.7338], ["B", 0.3766, 0.602, 0.0095], ["O", 0.2935, 0.3731, 0.1443], ["N", 0.8599, 0.0232, 0.2682], ["B", 0.4528, 0.9819, 0.407], ["B", 0.9921, 0.6253, 0.391], ["O", 0.9836, 0.1677, 0.1609], ["B", 0.1471, 0.911, 0.2381], ["N", 0.3282, 0.4987, 0.989], ["B", 0.9328, 0.6458, 0.7091], ["B", 0.2551, 0.1151, 0.8307], ["O", 0.6102, 0.3823, 0.3207], ["B", 0.2507, 0.3022, 0.8664], ["N", 0.8173, 0.8151, 0.2497], ["B", 0.7974, 0.2842, 0.718], ["O", 0.2382, 0.8535, 0.1882], ["N", 0.8822, 0.6464, 0.3535], ["B", 0.5044, 0.9127, 0.9519], ["O", 0.2218, 0.0165, 0.8141], ["O", 0.1129, 0.2447, 0.485], ["N", 0.169, 0.3176, 0.6545], ["O", 0.1249, 0.4341, 0.5005], ["B", 0.5974, 0.589, 0.8258], ["B", 0.8046, 0.7325, 0.3406], ["N", 0.2093, 0.416, 0.3183], ["O", 0.9638, 0.5236, 0.0691], ["B", 0.1808, 0.1909, 0.415], ["O", 0.3875, 0.0579, 0.3549], ["O", 0.2432, 0.7199, 0.4378], ["B", 0.0653, 0.5569, 0.8233], ["B", 0.9325, 0.2723, 0.1149], ["B", 0.2531, 0.5673, 0.928], ["B", 0.1367, 0.7251, 0.72], ["N", 0.187, 0.2141, 0.829], ["O", 0.6013, 0.7733, 0.0967], ["B", 0.8282, 0.7792, 0.1352], ["O", 0.5105, 0.0129, 0.491], ["B", 0.6673, 0.8616, 0.0486], ["B", 0.6467, 0.0577, 0.9538], ["O", 0.9672, 0.9, 0.9546], ["B", 0.2909, 0.7221, 0.5477], ["B", 0.9327, 0.1651, 0.7808], ["B", 0.6422, 0.4339, 0.4076], ["O", 0.4458, 0.8765, 0.3761], ["B", 0.898, 0.8305, 0.7439], ["N", 0.9782, 0.9132, 0.7171], ["B", 0.7339, 0.7541, 0.838], ["B", 0.4587, 0.0882, 0.8718], ["B", 0.8649, 0.8643, 0.9494], ["O", 0.1786, 0.7887, 0.7904], ["B", 0.6147, 0.3992, 0.8999], ["N", 0.8421, 0.2405, 0.0388], ["O", 0.4922, 0.9916, 0.6789], ["O", 0.8819, 0.7406, 0.6801], ["Mg", 0.0924, 0.9209, 0.8497], ["Mg", 0.3061, 0.8211, 0.8781], ["O", 0.8288, 0.1793, 0.7358], ["O", 0.7387, 0.399, 0.0988], ["O", 0.4121, 0.3935, 0.3336], ["N", 0.0431, 0.6462, 0.7522], ["B", 0.8088, 0.5529, 0.3256], ["B", 0.0386, 0.4427, 0.0963], ["B", 0.1381, 0.7082, 0.503], ["B", 0.7504, 0.3124, 0.0331], ["O", 0.4299, 0.8184, 0.7625], ["O", 0.1459, 0.0958, 0.3759], ["B", 0.9251, 0.096, 0.2132], ["B", 0.8453, 0.1568, 0.9619], ["O", 0.1423, 0.9138, 0.346], ["O", 0.0282, 0.1802, 0.714], ["O", 0.5295, 0.338, 0.8497], ["O", 0.9951, 0.4686, 0.832], ["B", 0.5854, 0.2467, 0.904], ["Mg", 0.4485, 0.4307, 0.7393], ["B", 0.5057, 0.33, 0.3283], ["O", 0.5985, 0.6326, 0.5399], ["N", 0.8238, 0.824, 0.8456], ["O", 0.874, 0.5486, 0.7057], ["N", 0.7865, 0.8493, 0.0508], ["B", 0.3006, 0.3909, 0.0337], ["B", 0.1353, 0.3319, 0.546], ["B", 0.5322, 0.9491, 0.5836], ["B", 0.8924, 0.5767, 0.1374], ["O", 0.8779, 0.3252, 0.208], ["N", 0.2931, 0.2343, 0.3777], ["O", 0.5939, 0.3903, 0.5063], ["Mg", 0.5195, 0.7161, 0.6746], ["B", 0.506, 0.7419, 0.0518], ["O", 0.8663, 0.3588, 0.7607], ["O", 0.0871, 0.9424, 0.1533], ["B", 0.4564, 0.9234, 0.765], ["O", 0.3576, 0.4127, 0.616], ["B", 0.2086, 0.4237, 0.2027], ["N", 0.7174, 0.5253, 0.4064], ["O", 0.7006, 0.723, 0.3961], ["B", 0.1136, 0.9976, 0.4232], ["Mg", 0.2994, 0.8333, 0.3337], ["O", 0.3084, 0.6673, 0.9427], ["O", 0.2895, 0.3833, 0.7928], ["N", 0.5629, 0.1336, 0.9092], ["N", 0.6667, 0.3101, 0.9537], ["O", 0.5103, 0.5713, 0.7635], ["B", 0.127, 0.4625, 0.392], ["N", 0.6464, 0.6945, 0.8253], ["B", 0.9091, 0.4595, 0.7641], ["O", 0.4956, 0.22, 0.3298], ["O", 0.273, 0.3084, 0.9729], ["B", 0.1753, 0.8898, 0.0906], ["B", 0.6518, 0.353, 0.5849], ["N", 0.6085, 0.9476, 0.9919], ["N", 0.0735, 0.9669, 0.5243], ["N", 0.1812, 0.7193, 0.6069], ["B", 0.8354, 0.9223, 0.2571], ["Mg", 0.5364, 0.7709, 0.4629], ["O", 0.453, 0.8148, 0.9863], ["N", 0.8261, 0.5144, 0.2225], ["O", 0.8781, 0.6846, 0.1149], ["O", 0.6384, 0.5049, 0.8917], ["O", 0.0499, 0.5364, 0.3578], ["O", 0.0268, 0.3387, 0.072], ["O", 0.7552, 0.0861, 0.9615], ["O", 0.1998, 0.8767, 0.9914], ["N", 0.7008, 0.3138, 0.6644], ["B", 0.2718, 0.3738, 0.6788], ["O", 0.3985, 0.7219, 0.5594], ["B", 0.0255, 0.9399, 0.6184], ["B", 0.3056, 0.3484, 0.3485], ["B", 0.6743, 0.6208, 0.4609], ["N", 0.4498, 0.972, 0.8709], ["B", 0.8084, 0.4062, 0.1812], ["O", 0.9358, 0.1441, 0.8888]]}, "run_times": ["r²SCAN and HSE06 on the channel's crystal in our DFT code (8 atoms): 44 s on 16 vCPUs (Intel Xeon).", "melt, quench and vibrations of the glass with PET-MAD, 6 runs (138 atoms): 2,849 to 3,872 s each on 4 vCPUs (AMD EPYC).", "r²SCAN relaxation of the glass in our DFT code, 6 runs (138 atoms): 164 to 1,319 s each on 16 vCPUs (AMD EPYC, Intel Xeon).", "levels of the glass in our DFT code, once with HSE06 and twice with dielectric-dependent PBE0, 6 runs (138 atoms): 234 to 450 s each on 16 vCPUs (AMD EPYC).", "melt and quench of the insulator on the channel with PET-MAD, 10 runs (276 atoms): 718 to 1,959 s each on 16 vCPUs (AMD EPYC, Intel Xeon).", "r²SCAN relaxation of the stack in our DFT code, 10 runs (276 atoms): 259 to 540 s each on 16 vCPUs (AMD EPYC, Intel Xeon)."]}